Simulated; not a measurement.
{"formula": "Li2TlI2Br", "space_group": "P-4m2", "property": "electric field gradients and quadrupole couplings", "method": {"name": "r²SCAN+rVV10", "program": "dft", "known_error": "In our tests on 74 crystals, 83 quadrupole couplings of various elements lay typically 10% from the measured ones, and within 25% four times in five, though small ones can be far off."}, "notes": ["The gradients are for atoms at rest. Vzz is the tensor's principal value of largest size. A coupling is the size of eQVzz/h, for the isotope's tabulated quadrupole moment Q (Stone, IAEA, INDC(NDS)-0833, 2021).", "Spin–orbit coupling is left out, which can move the gradients at and beside Tl and I. In our tests it moved some heavy elements' by next to nothing, and Bi's in Bi₂Se₃ by over half.", "We haven't compared a gradient at Tl with measurement, so the known error doesn't cover it.", "The remaining notes are on the crystal's structure and ground state.", "Without spin–orbit coupling, the gap in r²SCAN+rVV10 of a halide of Tl or Pb is typically about 10% too narrow.", "With spin–orbit coupling a gap in r²SCAN+rVV10 is usually too narrow, so it needn't be nearer the real one than the gap without."], "structure": {"cell": {"a": 4.246, "c": 10.324}, "sites": [["Li", "2g", 0, 0.5, 0.3674], ["Tl", "1a", 0, 0, 0], ["I", "2f", 0.5, 0.5, 0.1984], ["Br", "1d", 0, 0, 0.5]], "relaxed_in": "r²SCAN+rVV10", "starting_structure": "a calculated one, made by putting other elements into a structure from the Materials Project or the Crystallography Open Database and relaxing it with the learned potential PET-OMat"}, "values": {"sites": {"Li": {"Vzz_1e21_V_per_m2": -0.033, "asymmetry": 0.64, "isotope": "7Li", "quadrupole_coupling_size_MHz": 0.032, "highest_NQR_line_MHz": 0.017}, "Tl": {"Vzz_1e21_V_per_m2": 0.29, "asymmetry": 0.0}, "I": {"Vzz_1e21_V_per_m2": -8.41, "asymmetry": 0.51, "isotope": "127I", "quadrupole_coupling_size_MHz": 140, "highest_NQR_line_MHz": 40.1}, "Br": {"Vzz_1e21_V_per_m2": -2.76, "asymmetry": 0.0, "Vzz_axis": "along c", "isotope": "79Br", "quadrupole_coupling_size_MHz": 20.6, "highest_NQR_line_MHz": 10.3}}}, "ground_state": {"method": "r²SCAN+rVV10", "program": "dft", "energy_above_hull_meV_per_atom": 24, "magnetic_order": "none"}, "notes_on_the_results": {"notes": ["By Löwdin's projections, Br's p orbital along the axis of Vzz holds 1.92 electrons, and the two across it 1.91 each on average. These counts move charge from anions to cations, so they compare only between sites with like neighbours, and to about 0.03 electron. In our tests an imbalance of under 0.2 electron followed the gradient poorly."]}, "run_times": {"this_property": ["r²SCAN+rVV10 single point with electric field gradients (6 atoms, 196 k-points): 10 s on 4 vCPUs (Intel Xeon).", "r²SCAN+rVV10 single point (6 atoms, 196 k-points): 10 s on 4 vCPUs (Intel Xeon).", "Together these used 80 vCPU-seconds."]}}